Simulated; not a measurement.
{"formula": "Y3Nb3Ru10B4", "space_group": "Amm2", "property": "Mössbauer parameters", "of": {"nucleus": "99Ru"}, "method": {"name": "r²SCAN", "program": "dft", "known_error": "In our tests its isomer shifts missed 11 measured ones by 0.06 mm/s on average, of a range of 1.9."}, "notes": ["The parameters are for atoms at rest. Velocities are for the γ ray of 89.4 keV. The coupling is eQVzz, for the excited level's tabulated quadrupole moment Q of +231 mb (Stone, IAEA, INDC(NDS)-0833, 2021). A site's number counts its element's sites in the structure's order.", "The isomer shift is against Ru metal, from the density at the nucleus by a straight line that is fitted to the measured shifts of 11 sites. Four of those are complex ions, which we calculated in salts of our own choice. We haven't compared this nucleus's calculated couplings with measured ones.", "Where the asymmetry is near 1, the signs and Vzz's axis say little."], "values": {"sites": {"Ru1": {"isomer_shift_mm_per_s": -0.18, "quadrupole_coupling_mm_per_s": 0.71, "Vzz_1e21_V_per_m2": 9.2, "asymmetry": 0.93, "Vzz_axis": "along b"}, "Ru2": {"isomer_shift_mm_per_s": -0.13, "quadrupole_coupling_mm_per_s": -0.73, "Vzz_1e21_V_per_m2": -9.41, "asymmetry": 0.25, "Vzz_axis": "along b"}, "Ru3": {"isomer_shift_mm_per_s": -0.13, "quadrupole_coupling_mm_per_s": -0.38, "Vzz_1e21_V_per_m2": -4.84, "asymmetry": 0.03, "Vzz_axis": "at 49° to its shortest bond (to B)"}, "Ru4": {"isomer_shift_mm_per_s": -0.16, "quadrupole_coupling_mm_per_s": 0.15, "Vzz_1e21_V_per_m2": 1.95, "asymmetry": 0.91, "Vzz_axis": "at 88° to its shortest bond (to B)"}, "Ru5": {"isomer_shift_mm_per_s": -0.15, "quadrupole_coupling_mm_per_s": 0.23, "Vzz_1e21_V_per_m2": 2.94, "asymmetry": 0.69, "Vzz_axis": "along a"}, "Ru6": {"isomer_shift_mm_per_s": -0.17, "quadrupole_coupling_mm_per_s": 0.19, "Vzz_1e21_V_per_m2": 2.45, "asymmetry": 0.09, "Vzz_axis": "at 89° to its shortest bond (to B)"}}, "mean_isomer_shift_mm_per_s": -0.15}, "structure": {"cell": {"a": 3.097, "b": 13.556, "c": 13.489}, "sites": [["Y", "2a", 0, 0, 0], ["Y", "4d", 0, 0.1754, 0.3263], ["Nb", "2a", 0, 0, 0.6506], ["Nb", "4d", 0, 0.2481, 0.0752], ["Ru", "2b", 0.5, 0, 0.3301], ["Ru", "2b", 0.5, 0, 0.8153], ["Ru", "4e", 0.5, 0.101, 0.5122], ["Ru", "4e", 0.5, 0.1058, 0.1506], ["Ru", "4e", 0.5, 0.1698, 0.7143], ["Ru", "4e", 0.5, 0.1743, 0.9294], ["B", "2a", 0, 0, 0.2073], ["B", "2a", 0, 0, 0.4495], ["B", "4d", 0, 0.1209, 0.8228]], "relaxed_in": "r²SCAN", "starting_structure": "a guess, made by putting other elements into another crystal's structure, and relaxing or resizing it with learned potentials"}, "ground_state": {"method": "r²SCAN", "program": "dft", "energy_above_hull_meV_per_atom": 0, "magnetic_order": "none"}, "notes_on_the_results": {"notes": ["At Ru4, a coarser mesh of k-points changes the quadrupole coupling by 0.01 mm/s.", "By Löwdin's projections, Ru1's d orbitals hold 7.32 electrons, and dxy + dx²−y² − (dxz + dyz)/2 − dz² is −0.38, with z along the axis of Vzz; Ru2's d orbitals hold 7.25 electrons, and dxy + dx²−y² − (dxz + dyz)/2 − dz² is +0.11, with z along the axis of Vzz; Ru3's d orbitals hold 7.28 electrons, and dxy + dx²−y² − (dxz + dyz)/2 − dz² is +0.04, with z along the axis of Vzz. These counts move charge from anions to cations, so they compare only between sites with like neighbours, and to about 0.03 electron. A positive imbalance makes Vzz more positive, but uneven p orbitals, which aren't counted, often outweigh it."]}, "run_times": {"this_property": ["r²SCAN single point with electric field gradients, 2 runs (20 atoms): 23 s (312 k-points) and 53 s (650 k-points) on 16 vCPUs (AMD EPYC).", "r²SCAN single point (20 atoms, 312 k-points): 24 s on 16 vCPUs (AMD EPYC).", "Together these used 27 vCPU-minutes."]}}